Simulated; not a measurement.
{"formula": "Ag5ScF8", "space_group": "C2", "property": "elastic stiffness", "method": {"name": "r²SCAN, from the stresses under strains of about 1% with the atoms relaxed, at 0 K", "program": "dft", "known_error": "In our tests of r²SCAN on semiconductors and insulators without moments, the bulk modulus was typically 6% from the measured one (167 crystals), and the shear modulus 4%, mostly too high (57)."}, "notes": ["The constants are the independent ones, in Voigt's notation, with x along a and y in the plane of a and b.", "The first three moduli are a polycrystal's, as Hill's means of Reuss's and Voigt's bounds, and they give the sound speeds and the Debye temperature. The hydrostatic bulk modulus is a single crystal's, in the limit of zero pressure. The minimum conductivity is Cahill's estimate of what vibrations alone would carry in the same solid fully disordered, at high temperature, and isn't the crystal's.", "An elastically stable crystal can still have unstable vibrations.", "The remaining notes are on the crystal's structure and ground state.", "r²SCAN puts Cu's and Ag's filled d levels too high, so such a compound's gap is typically 1 to 2 eV too narrow, and can close."], "caution": "Some of these results are doubtful; see the notes after them.", "values": {"bulk_modulus_GPa": 58.9, "shear_modulus_GPa": 7.6, "young_modulus_GPa": 21.9, "poisson_ratio": 0.44, "elastically_stable": true, "elastic_constants_GPa": {"C11": 79.6, "C12": 49.3, "C13": 45.2, "C22": 98.0, "C23": 56.8, "C33": 72.9, "C44": 4.5, "C55": 5.2, "C66": 3.7, "C15": -2.3, "C25": -5.0, "C35": -5.2, "C46": -0.6}, "density_g_per_cm3": 5.98, "hydrostatic_bulk_modulus_GPa": 56.3, "bulk_modulus_bounds_GPa": [56.3, 61.5], "shear_modulus_bounds_GPa": [5.9, 9.3], "universal_anisotropy_index": 3.0, "bulk_over_shear_modulus": 7.75, "young_moduli_along_x_y_z_GPa": [47.6, 49.6, 33.8], "linear_compressibilities_along_x_y_z_per_TPa": [6.38, 2.69, 8.67], "longitudinal_sound_speed_km_per_s": 3.4, "transverse_sound_speed_km_per_s": 1.13, "mean_sound_speed_km_per_s": 1.28, "debye_temperature_K": 156, "minimum_lattice_thermal_conductivity_W_per_m_K": 0.53}, "structure": {"cell": {"a": 9.285, "b": 7.385, "c": 7.308, "beta": 125.32}, "sites": [["Ag", "2a", 0, 0, 0], ["Ag", "4c", 0.1649, 0.2396, 0.5366], ["Ag", "4c", 0.1527, 0.4824, 0.9844], ["Sc", "2b", 0, 0.7411, 0.5], ["F", "4c", 0.0013, 0.7457, 0.2223], ["F", "4c", 0.0999, 0.1983, 0.8356], ["F", "4c", 0.1863, 0.5468, 0.6514], ["F", "4c", 0.1976, 0.9225, 0.6272]], "relaxed_in": "r²SCAN", "starting_structure": "a calculated one from the Alexandria database"}, "ground_state": {"method": "r²SCAN", "program": "dft", "energy_above_hull_meV_per_atom": 29, "magnetic_order": "none"}, "notes_on_the_results": {"notes": ["The crystal is so anisotropic that its polycrystal's shear modulus, and what follows from that, is only a rough guide.", "The remaining notes are on the crystal's structure and ground state.", "Another structure of this formula, one built by analogy with a form of TlAg₅F₈, in space group I-4, lies 13 meV per atom below the crystal."]}, "run_times": {"this_property": ["r²SCAN relaxation in a fixed cell for the elastic constants, 9 runs (14 atoms, 80 k-points): from 12 s (2 steps) to 47 s (7 steps) on 16 vCPUs (AMD EPYC), summing to 4.2 min."]}}